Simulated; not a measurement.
{"formula": "Tl6I5Br", "space_group": "C2/m", "property": "refractive index and optical absorption", "method": {"name": "r²SCAN+rVV10 by independent particles, moved to HSE06's gap, without excitons, local fields, phonons or spin–orbit coupling", "program": "dft", "known_error": "In our tests on 54 crystals with direct gaps over 1.2 eV, it missed the refractive index measured below the gap by 3% on average, while Abbe numbers were about a quarter too high, and absorption near the edge was often only half the measured."}, "notes": ["If p, d or f levels of Tl and I form a band edge, spin–orbit coupling mixes them, which can brighten a weak or forbidden transition, though not one that parity forbids.", "The onsets share the error of HSE06's gap. In our tests on ten halides of Tl or Pb, HSE06 without spin–orbit coupling missed the measured gap by 0.3 eV on average, either way.", "In our tests on five halides of Tl or Pb, HSE06's gap with the coupling was 0.4 to 1.0 eV narrower than the measured one.", "The remaining notes are on the crystal's structure and ground state.", "Without spin–orbit coupling, the gap in r²SCAN+rVV10 of a halide of Tl or Pb is typically about 10% too narrow.", "With spin–orbit coupling a gap in r²SCAN+rVV10 is usually too narrow, so it needn't be nearer the real one than the gap without."], "caution": "Some of these results are doubtful; see the notes after them.", "values": {"refractive_index_at_long_wavelengths": 2.37, "electronic_permittivity": 5.62, "refractive_index_at_589_nm": 2.56, "refractive_index_at_589_nm_by_polarisation": {"at 37° from a": 2.55, "at 17° from c": 2.56, "along b": 2.57}, "birefringence_at_long_wavelengths": 0.009, "birefringence_at_589_nm": 0.012, "abbe_number": null, "onset_of_direct_absorption_at_1_per_μm_eV": 2.68, "onset_above_band_gap_eV": 0.09, "onset_of_direct_absorption_at_10_per_μm_eV": 3.48, "direct_absorption_at_589_nm_per_μm": 0, "efficiency_of_an_ideal_solar_cell_0.5_μm_thick_by_direct_absorption_percent": 8.7}, "structure": {"cell": {"a": 8.412, "b": 14.686, "c": 8.444, "beta": 109.77}, "sites": [["Tl", "4i", 0.2644, 0, 0.7504], ["Tl", "8j", 0.2394, 0.3392, 0.7405], ["I", "2a", 0, 0, 0], ["I", "4g", 0, 0.3244, 0], ["I", "4h", 0, 0.1625, 0.5], ["Br", "2d", 0, 0.5, 0.5]], "relaxed_in": "r²SCAN+rVV10", "starting_structure": "a calculated one from the Alexandria database"}, "ground_state": {"method": "r²SCAN+rVV10", "program": "dft", "energy_above_hull_meV_per_atom": 25, "magnetic_order": "none"}, "notes_on_the_results": {"notes": ["Every transition is moved up by 0.34 eV, which makes the least direct gap 2.59 eV, as in HSE06. That is also its band gap.", "The transition across r²SCAN+rVV10's least direct gap, at Γ, is weak: its Kane energy 2|p|²/m is 0.95 eV, as a mean over polarisations. The first transition at that point whose mean Kane energy is 1 eV or more lies 1.36 eV higher.", "The polarisations' onsets lie close together: their spread, from where one reaches 1 per μm to where all do, is 0.01 eV.", "Up to 10 eV, the mean ε₂, smoothed by 0.1 eV, has peaks of 15 at 4.7 eV and 4.0 at 8.5 eV.", "The mean index rises by 0.1905 from 656 to 486 nm, for an Abbe number of 8.2, which doesn't count, since the crystal absorbs at or near those wavelengths.", "Sunlight (AM1.5G) offers 5.2 mA/cm² above the band gap of 2.59 eV, of which a film 500 nm thick on a mirror, with no reflection at its front, absorbs 4.1. With only the radiative loss of a perfect absorber with that gap, a film's efficiency would be 8.7%.", "Spin–orbit coupling, which is left out, narrows the least direct gap by 0.35 eV, and may move the onsets by as much. A solar cell's efficiency could be far from this one."]}, "run_times": {"this_property": ["HSE06 single point with band energies (12 atoms, 3×3×3 k-mesh, bands at 2 k-points): 33 s on 16 vCPUs (Intel Xeon).", "r²SCAN+rVV10 single point with independent-particle optics (12 atoms, 36 k-points, 167 bands, k·p interpolation between the k-points): 98 s on 4 vCPUs (Intel Xeon).", "r²SCAN+rVV10 single point with independent-particle optics (12 atoms, 36 k-points, 1 k-point for the optics, 27 empty bands): 42 s on 4 vCPUs (Intel Xeon).", "Together these used 18 vCPU-minutes."]}}